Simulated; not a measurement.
{"formula": "Sr3Ni6Sb4P2", "space_group": "Immm", "property": "optical response and colour of a metal", "method": {"name": "r²SCAN", "program": "dft", "known_error": "In our tests on 21 metals, its reflectance near 633 nm missed the measured one by 4 percentage points in the median, but by 19 to 28 in copper, TiN and AuAl₂, and in an earlier test by 38 in VN."}, "notes": ["The spectrum is that of independent particles, without local fields or spin–orbit coupling. The free electrons' damping isn't calculated, but taken as 0.1 eV. The transitions between bands are smeared by 0.1 eV, and their lifetimes, which would smooth peaks and dips, are left out.", "A reflectance is a flat surface's at normal incidence, and the colour is that of its mirror reflection in daylight. They and ε are means over polarisations. The film is free-standing and has that mean ε, and the sunlight is AM1.5G. The sphere is far smaller than the wavelength, and a value for a range is a mean over photon energy.", "The lowest plasmon is taken as the first energy at which ε₁ rises through zero with an ε₂ under 2, or under 5 if that zero is sharp. The strongest peak of energy loss can lie far higher. Over 8 eV ε₁ often grazes zero, so the plasmon can be many eV wide, and another zero could have counted. Its energy hasn't been tested against measurement."], "values": {"unscreened_plasma_energy_of_free_electrons_eV": 3.26, "least_unscreened_plasma_energy_over_polarisations_eV": 1.9, "polarisation_of_plasmon_and_onset": "along b", "lowest_plasmon_eV": 15.08, "interband_onset_eV": null, "reflectance_percent": {"450 nm": 37, "550 nm": 46, "633 nm": 49, "650 nm": 51}, "permittivity_at_633_nm": {"ε1": -1.6, "ε2": 12}, "interband_ε2": {"0.5 eV": 46, "0.75 eV": 29, "1 eV": 22, "1.25 eV": 25, "1.5 eV": 19, "2 eV": 12, "3 eV": 8.9, "5 eV": 6.6}, "plasmonic_quality_−ε1/ε2_at_633_nm": 0.13, "colour_CIELAB": {"L*": 73, "a*": 0, "b*": 9, "C*": 9}, "sunlight_absorbed_by_an_opaque_piece_percent": 47, "daylight_through_a_10_nm_film_percent": 38, "width_of_hyperbolic_range_eV": 0.0, "absorption_of_a_small_sphere_in_water_um2_per_um3": {"400 to 700 nm": 22, "700 to 1350 nm": 6.6}, "mean_interband_ε2_from_800_to_2500_nm": 26}, "structure": {"cell": {"a": 4.192, "b": 10.709, "c": 12.883}, "sites": [["Sr", "2a", 0, 0, 0], ["Sr", "4i", 0, 0, 0.3338], ["Ni", "4h", 0, 0.2127, 0.5], ["Ni", "8l", 0, 0.2706, 0.1338], ["Sb", "8l", 0, 0.3464, 0.3273], ["P", "4g", 0, 0.3895, 0]], "relaxed_in": "r²SCAN", "starting_structure": "a calculated one, made by putting other elements into a structure from the Materials Project or the Crystallography Open Database and relaxing it with the learned potential PET-OMat"}, "ground_state": {"method": "r²SCAN", "program": "dft", "energy_above_hull_meV_per_atom": 63, "magnetic_order": "none"}, "notes_on_the_results": {"notes": ["The free electrons' plasma energy is 3.26 eV (3.7 along a, 3.8 along b and 1.9 along c). The plasmon is given for light polarised along b, where the crystal conducts best. That polarisation's ε₁ first rises through zero at 2.48 eV, but with an ε₂ of 6.2 that is too damped to count as a plasmon. The lowest zero that is sharp, or has little loss, is the plasmon at 15.08 eV.", "For light polarised along b, the ε₂ of the transitions between bands is already over 1 at 0.3 eV, the lowest energy that is looked at, so no onset is given. A clear window, in which it stays under 1 just above the plasmon, is looked for only where the plasmon lies under 5 eV.", "At 633 nm, by axis, ε is −2.1 + 14i along a, −3.0 + 8.3i along b and 0.43 + 14i along c. Depending on the polarisation, it reflects 51% along a, 49% along b and 47% along c, a contrast of 3 points by the unrounded values.", "The absorption of a small sphere of it in water has no strong, clear peak between 0.5 and 5 eV, but rises to 55 μm² per μm³ by 5 eV. The sphere's plasmon needs ε₁ near −3.5 and a small ε₂.", "From 6.21 eV to 7.10 eV, ε₁ is negative for one polarisation and positive for another, and that is the widest of several such stretches. But to count as hyperbolic it has to be larger in size than ε₂ in both, and no such range is 0.05 eV wide. Within that stretch it comes nearest at 6.68 eV, where ε is 1.0 + 6.5i along a, −1.1 + 7.0i along b and 0.04 + 5.7i along c."]}, "run_times": {"this_property": ["r²SCAN single point with independent-particle optics (15 atoms, 216 k-points, 108-point k-mesh for the optics, 235 bands, k·p interpolation between the k-points): 1.9 min on 4 vCPUs (AMD EPYC)."]}}